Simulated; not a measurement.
{"formula": "Re7B3", "space_group": "P6_3mc", "property": "orbital make-up of the electronic states", "method": {"name": "r²SCAN, with Löwdin's projections of the states", "program": "our DFT code", "known_error": "In our tests on 61 crystals, our DFT code and VASP agreed within 0.05 eV on a centre and 1 point on a share nine times in ten, but another choice of orbitals often changes a share by 10 to 60% of itself, and typically moves a centre by 0.1 eV, or by 0.3 for an early metal's d and 0.7 for a metal's p."}, "notes": ["Our DFT code projects the states on free atoms' orbitals, made orthogonal by Löwdin's method, and our own script averages over energy, so counts and shares are approximate.", "A shell's centre is the mean energy of the middle 80% of its filled states, over all its element's atoms, and its marks are the means around their 10% and 90% points. Its count includes its share of the bonds, so a formally empty shell has one too.", "Energies are from the Fermi level, and states are counted down to −12 eV, or −17 for B 2p. A shell may have gaps between its marks, so its centre is a mean and needn't be a level. Weight in a distant band can pull a mark far out, and the centre too.", "Densities of states are of both spins, and are converged to about 5%, except beside narrow peaks and in dips. Those at the Fermi level are averaged over about 0.1 eV, so beside a steep edge they take in its tail.", "The rest of the states lies in shells that aren't named, such as most elements' outer s, or in no orbital, as between the atoms. Most metals' empty p shells aren't projected on, so their neighbours' counts and shares take in part of that weight.", "These states are calculated without spin–orbit coupling, which would split Re 5d."], "structure": {"cell": {"a": 7.5, "c": 4.888}, "sites": [["Re", "2b", "1/3", "2/3", 0], ["Re", "6c", 0.1227, 0.8773, 0.1665], ["Re", "6c", 0.4544, 0.5456, 0.4632], ["B", "6c", 0.1898, 0.8102, 0.7549]], "relaxed_in": "r²SCAN", "starting_structure": "a calculated one from the Materials Project"}, "values": {"filled_shells": {"Re 5d": {"electrons_per_atom": 5.9, "centre_eV": -3.89, "lower_mark_eV": -7.3, "upper_mark_eV": -0.9}, "B 2p": {"electrons_per_atom": 2.6, "centre_eV": -5.39, "lower_mark_eV": -8.1, "upper_mark_eV": -2.6}}, "states_at_the_fermi_level_per_eV_per_atom": 0.47, "mean_states_per_eV_per_atom_in_ranges_from_the_fermi_level": {"−1.5 to 0 eV": 0.48, "−0.3 to 0 eV": 0.52, "0 to 0.3 eV": 0.43, "0 to 1.5 eV": 0.56}, "shares_at_the_fermi_level_percent": {"Re 5d": 93, "B 2p": 3, "the rest": 4}, "states_at_the_fermi_level_per_eV_per_atom_of_its_element": {"Re 5d": 0.63, "B 2p": 0.044}}, "ground_state": {"method": "r²SCAN", "program": "our DFT code", "energy_above_hull_meV_per_atom": 12, "magnetic_order": "none"}, "notes_on_the_results": {"notes": ["Within 1.5 eV of the Fermi level the density of states, per eV and atom and averaged over about 0.1 eV, is highest (0.79) at +0.75 eV. Within 1.5 eV of the Fermi level it is lowest (0.36) at −1.20 eV."]}, "run_times": {"this_property": ["Our DFT code, r²SCAN single point with density of states (20 atoms, 252 k-points, 1,400-point k-mesh for the density of states): 49 s on 16 vCPUs (AMD EPYC)."]}}